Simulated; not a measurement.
{"formula": "Zr2Ga2Al", "space_group": "Fdd2", "property": "orbital make-up of the electronic states", "method": {"name": "r²SCAN, with Löwdin's projections of the states", "program": "our DFT code", "known_error": "In our tests on 61 crystals, our DFT code and VASP agreed within 0.05 eV on a centre and 1 point on a share nine times in ten, but another choice of orbitals often changes a share by 10 to 60% of itself, and typically moves a centre by 0.1 eV, or by 0.3 for an early metal's d and 0.7 for a metal's p."}, "notes": ["Our DFT code projects the states on free atoms' orbitals, made orthogonal by Löwdin's method, and our own script averages over energy, so counts and shares are approximate.", "A shell's centre is the mean energy of the middle 80% of its filled states, over all its element's atoms, and its marks are the means around their 10% and 90% points. Its count includes its share of the bonds, so a formally empty shell has one too.", "Energies are from the Fermi level, and states are counted down to −17 eV. A shell may have gaps between its marks, so its centre is a mean and needn't be a level. Weight in a distant band can pull a mark far out, and the centre too.", "Densities of states are of both spins, and are converged to about 5%, except beside narrow peaks and in dips. Those at the Fermi level are averaged over about 0.1 eV, so beside a steep edge they take in its tail.", "The rest of the states lies in shells that aren't named, such as most elements' outer s, or in no orbital, as between the atoms. Most metals' empty p shells aren't projected on, so their neighbours' counts and shares take in part of that weight."], "caution": "The crystal's structure or ground state is in some doubt; see the notes after the results.", "values": {"filled_shells": {"Zr 4d": {"electrons_per_atom": 3.1, "centre_eV": -1.62, "lower_mark_eV": -5.1, "upper_mark_eV": -0.3}, "Ga 4s": {"electrons_per_atom": 1.0, "centre_eV": -6.7, "lower_mark_eV": -9.4, "upper_mark_eV": -2.8}, "Ga 4p": {"electrons_per_atom": 2.3, "centre_eV": -2.9, "lower_mark_eV": -7.2, "upper_mark_eV": -0.8}, "Al 3p": {"electrons_per_atom": 2.2, "centre_eV": -3.29, "lower_mark_eV": -8.0, "upper_mark_eV": -1.0}}, "states_at_the_fermi_level_per_eV_per_atom": 0.52, "mean_states_per_eV_per_atom_in_ranges_from_the_fermi_level": {"−1.5 to 0 eV": 0.7, "−0.3 to 0 eV": 0.61, "0 to 0.3 eV": 0.38, "0 to 1.5 eV": 0.33}, "shares_at_the_fermi_level_percent": {"Zr 4d": 73, "Ga 4p": 17, "Al 3p": 5, "Ga 4s": 1, "the rest": 4}, "states_at_the_fermi_level_per_eV_per_atom_of_its_element": {"Zr 4d": 0.96, "Ga 4s": 0.015, "Ga 4p": 0.22, "Al 3p": 0.13}}, "structure": {"cell": {"a": 9.443, "b": 14.067, "c": 5.445}, "sites": [["Zr", "16b", 0.0753, 0.1985, 0], ["Ga", "16b", 0.0711, 0.1202, 0.5124], ["Al", "8a", 0, 0, 0.1665]], "relaxed_in": "r²SCAN", "starting_structure": "a calculated one, made by putting other elements into a structure from the Materials Project or the Crystallography Open Database and relaxing it with the learned potential PET-OMat"}, "ground_state": {"method": "r²SCAN", "program": "our DFT code", "energy_above_hull_meV_per_atom": 0, "magnetic_order": "none"}, "notes_on_the_results": {"notes": ["Within 1.5 eV of the Fermi level the density of states, per eV and atom and averaged over about 0.1 eV, is highest (1.02) at the lower end of that range. Within 1.5 eV of the Fermi level it is lowest (0.16) at +0.70 eV.", "The remaining notes are on the crystal's structure and ground state.", "Learned potentials relaxed some other structures of this formula and put them higher, and DFT didn't calculate them, so one may still be lower."]}, "run_times": {"this_property": ["Our DFT code, r²SCAN single point with density of states (10 atoms, 8×8×8 k-mesh, 15×15×15 k-mesh for the density of states): 58 s on 16 vCPUs (AMD EPYC)."]}}